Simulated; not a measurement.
{"what": "One He atom of 15 eV hits bare W(100), along the normal, as an ion from a plasma would", "aimed_at": "point 2 of an evenly scattered sequence", "series": "Other records change one of the energy, the projectile, the angle, the aim and the surface.", "method": "Born–Oppenheimer dynamics on r²SCAN forces from plane-wave PAW DFT in VASP, at a cutoff of 400 eV, with the PAW files W_sv_GW and He_GW, one k-point off Γ, Gaussian smearing of 0.2 eV and no dipole correction. Our script moved the atoms by velocity Verlet, with a varying time step. The slab was relaxed in r²SCAN, to forces of 0.04 eV/Å, and starts at rest, with no thermal or zero-point motion. The He arrives as a neutral atom with 15 eV far from the surface, and stands for an ion that has been neutralised on its way in. The atoms at the slab's back are on weak springs, with friction and a mass of at least 16 daltons, so that they take up the shock as a deep solid would. Atoms over 3.6 Å to the side of the first contact have a weaker friction, which takes up what would have spread sideways, unless the projectile has touched them or they're off their sites. Spin-polarised states are tried as atoms come loose, but only for H and for those with two or more unpaired electrons when free, and not always for fast ones, which can be taken out from 1 Å beyond a bond's length. If a trial's state is lower, and the atom or group that gains the moment is loose, that gets the difference back as motion, having been pulled back by too high a state. Otherwise the difference is lost. Whatever comes clear of the slab is taken out of the cell, and its energy is corrected for the rest of its way by calculating it and the slab apart. The run ends 60 fs after the last atom had 1 eV or was on its way out, or at a limit of time or steps. It goes on for up to 510 fs after the hardest collision while a halogen, or a projectile heavier than He, is driven in and most of the energy is potential, since it may then rebound. If a bond has changed, an atom other than H is over 2 Å from its place, or the slab has gained or lost an atom, it's then relaxed with its back held, which is a sudden quench.", "surface": "The slab was cut from the bulk crystal, with 7 atomic layers. The lowest 2 are held at the bulk's places. The cell is narrower than the usual one, in which the electrons converged too slowly. That should matter little, since He of this energy hardly moves W. For this impact it was thickened by 1.6 Å of its crystal. The cell is W₆₄, over 80 Å², and 11.1 Å thick. Here only 8 atoms count as its back, and the rest are free. In r²SCAN its top layer relaxed into the c(2×2) zigzag, with its atoms 0.28 Å to either side of their ideal places.", "known_errors": "This is one trajectory, and no yield or mean. The first collision changes smoothly with the aim and the energy, but what leaves and what damage stays can change wholly with a shift of a few tenths of an Å, as a real surface's vibrations would bring. The surface is undamaged, where one under a plasma is soon disordered. The electrons stay in their ground state, so an ion's neutralisation energy and any heating of the electrons are left out. Along the part of its path that lies no more than 1 Å outside the slab, Lindhard and Scharff's formula puts the projectile's loss to them at 0.7 eV (5% of its energy), which is only a rough guide for so slow an atom. The usual cells' sizes and frictions were tested with the learned potential NEP89 and a ZBL repulsion, on 780 impacts of Ar at 25 to 75 eV on 13 surfaces, against cells of about 800 to 1,500 atoms, which for the amorphous ones were wider but no deeper. The projectile's fate was the same in 97%, and the energy that it kept differed by a mean 0.4% of the impact's. Where either cell lost an atom off its top, both lost as many in about 70%. The counts of broken bonds differed by 28% of their mean. In r²SCAN this method passed our check against measured scattering and trapping of noble gases on Pt and W, which doesn't test damage or sputtering. For Xe of 4 to 14 eV on Pt(111), the 89 of 96 trajectories that left at the measured angles lost a mean 47% of their energy, against 53% measured at 800 K (Rettner, Barker and Bethune, Phys. Rev. Lett. 67, 2183 (1991), read off a later replot). Their mean error was 11% of the loss, and 34% of its larger changes, of which 94% had the right sign. That met the mark that we had set beforehand. Of He atoms of 8, 15 and 25 eV on W(100), in a narrower cell of 64 atoms with the c(2×2) reconstruction, 0 of 32, 4 of 32, 9 of 32 weren't reflected, which a thin slab and a short run overstate, against 1%, 6%, 20% measured (van Gorkum and Kornelsen, Radiat. Eff. 52, 25 (1980)). That met the mark that we had set beforehand.", "depths": "Depths count down from the host's top, which is the highest atom of its own elements in the slab at rest, outside any loose molecule, and are negative above that. Bonds are judged by distance.", "first_atoms_near_the_line_of_flight_in_r²SCAN": [{"atom": "W", "depth_Å": 1.5, "off_the_line_by_Å": 0.35, "bonded_to": "13 W", "its_shortest_bond_Å": 2.49, "Bader_charge_e": 0.07}, {"atom": "W", "depth_Å": 3.1, "off_the_line_by_Å": 1.87, "bonded_to": "14 W", "its_shortest_bond_Å": 2.72, "Bader_charge_e": 0.02}, {"atom": "W", "depth_Å": 4.66, "off_the_line_by_Å": 0.38, "bonded_to": "14 W", "its_shortest_bond_Å": 2.72, "Bader_charge_e": 0.03}, {"atom": "W", "depth_Å": 6.27, "off_the_line_by_Å": 1.86, "bonded_to": "14 W", "its_shortest_bond_Å": 2.71, "Bader_charge_e": 0.01}], "outcome_in_r²SCAN": "The He is reflected, and keeps 13.49 eV (89.9% of its energy). Nothing else leaves within 99 fs. No bond is left broken or new.", "the_trajectory_in_r²SCAN": {"fs": 99, "steps": 82, "the_projectile's_greatest_depth_Å": 0.47, "its_closest_approaches_Å": {"W": 1.15}, "what_came_clear": [{"what": "He", "through": "the top", "clear_after_fs": 36, "kinetic_energy_far_away_eV": 13.49, "degrees_from_the_normal": 26, "turned_by_degrees": 154, "cost_of_the_rest_of_its_way_when_taken_out_eV": -0.02}], "greatest_kinetic_energy_of_one_of_the_slab's_atoms_eV": {"W": {"in_the_trajectory": 0.87, "from_a_head-on_collision_of_two_free_atoms": 1.25}}, "where_the_energy_is_at_the_end_eV": {"the_motion_of_all_that_left": 13.49, "the_motion_of_all_that_stayed": 0.6, "potential_energy": 0.81, "taken_up_by_friction": 0.09, "lost_by_the_total's_error": 0.01}, "some_steps": {"columns": ["fs", "the projectile's depth, Å", "its kinetic energy, eV", "its nearest atom, Å", "the slab's kinetic energy, eV", "the potential energy, eV"], "rows": [[0.5, -2.77, 14.89, "W 3.50", 0.0, 0.11], [2.9, -2.12, 14.64, "W 3.01", 0.0, 0.36], [5.4, -1.47, 14.02, "W 2.59", 0.0, 0.98], [7.9, -0.82, 12.79, "W 2.28", 0.0, 2.22], [10.6, -0.18, 11.11, "W 1.72", 0.01, 3.89], [14.2, 0.45, 1.72, "W 1.15", 0.22, 13.19], [17.8, 0.17, 8.89, "W 1.52", 0.86, 5.27], [24.7, -1.03, 12.17, "W 1.87", 1.38, 1.52], [27.4, -1.61, 12.94, "W 2.47", 1.35, 0.77], [30.0, -2.2, 13.26, "W 2.93", 1.29, 0.48], [35.1, -3.37, 13.47, "W 3.74", 1.14, 0.4], [75.3, null, null, null, 0.33, 1.13]]}}, "the_hardest_collision": {"about": "The step with the greatest force on the projectile, before anything had left. Its potential energy counts from the slab at rest and the projectile far away, and is a single point in each method on r²SCAN's structures. ", "fs": 14.2, "depth_Å": 0.45, "nearest_atom": "W", "distance_Å": 1.15, "r²SCAN_force_eV_per_Å": 48.1, "the_projectile's_kinetic_energy_eV": 1.72, "potential_energy_eV": {"r²SCAN": 13.19, "r²SCAN+rVV10": 13.14, "PBEsol": 12.69, "RPBE": 13.59}, "the_methods'_spread": "0.90 eV, which is 6% of the impact's energy"}, "starting_structure": {"about": "36 atoms at and beneath the first contact, relaxed in r²SCAN. All places are in Cartesian Å, with x and y from the aim, and z from the host's top. The line of flight crosses x = y = 0 at z = 2.00.", "cell": [[0.0, 8.942, 0.0], [-8.942, -4.471, 0.0], [0.0, 0.0, 25.1]], "atoms": ["W 0.02 2.13 0.00", "W -2.19 -0.66 0.00", "W 0.02 -2.34 0.00", "W 2.28 -0.66 0.00", "W -2.19 3.81 0.00", "W 2.28 3.81 0.00", "W -4.45 2.13 0.00", "W 4.49 2.13 0.00", "W 0.03 -0.34 -1.50", "W -2.20 1.81 -1.50", "W 2.27 1.82 -1.50", "W -2.20 -2.66 -1.50", "W 2.27 -2.66 -1.50", "W 0.03 4.13 -1.50", "W -4.44 -0.34 -1.50", "W 4.50 -0.34 -1.50", "W 0.03 1.87 -3.10", "W -2.20 -0.40 -3.10", "W 2.27 -0.39 -3.10", "W 0.03 -2.60 -3.10", "W -2.20 4.07 -3.10", "W 2.27 4.08 -3.10", "W -4.44 1.87 -3.10", "W 4.50 1.87 -3.10", "W 0.04 -0.38 -4.66", "W -2.20 1.86 -4.66", "W 2.28 1.86 -4.66", "W -2.20 -2.61 -4.66", "W 2.28 -2.61 -4.66", "W 0.04 4.09 -4.66", "W -4.43 -0.38 -4.66", "W 4.51 -0.38 -4.66", "W 0.04 1.86 -6.27", "W -2.19 -0.38 -6.27", "W 2.28 -0.38 -6.27", "W 0.04 -2.61 -6.27"]}, "run_times": ["r²SCAN relaxation in VASP, 3 runs (64 atoms): 2,251 to 3,655 s each on 32 vCPUs (AMD EPYC).", "single points of a free atom or molecule in VASP, in several spin states (r²SCAN) (1 atoms): 33 s on 16 vCPUs (AMD EPYC).", "a leg of a r²SCAN trajectory in VASP (65 atoms): 6,268 s on 32 vCPUs (Intel Xeon).", "single points in VASP (r²SCAN, r²SCAN+rVV10, PBEsol, RPBE), 2 runs (64 to 65 atoms): 1,292 to 1,437 s each on 32 vCPUs (AMD EPYC, Intel Xeon).", "single points of a free atom or molecule in VASP, in several spin states (r²SCAN, r²SCAN+rVV10, PBEsol, RPBE) (1 atoms): 79 s on 16 vCPUs (AMD EPYC).", "r²SCAN single point in VASP, with Bader's charges by critic2 (64 atoms): 726 s on 32 vCPUs (Intel Xeon)."]}